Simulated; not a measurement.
{"formula": "SiO2", "space_group": "C2/c", "property": "point defect", "of": {"defect": "interstitial Li"}, "method": {"name": "HSE06 supercell at one k-point, with the atoms held where r²SCAN left them after a search in PBEsol, and corrected for its size", "program": "VASP 6.6.1, with our DFT code for the band gap and the permittivities, and pydefect 0.10.1 for the correction"}, "notes": ["Charges from +1 to −1 were calculated, in a supercell of 96 atoms whose images lie 11.3 Å apart. There, at one mean-value k-point, away from Γ, VASP relaxed eight defect structures with PBEsol, and then, with r²SCAN, the best at each charge that the defect held. A relaxation stops, often at its first step in the second functional, once it is predicted to gain under 4 meV more in the first or 8 meV in the second, and that gain is counted. One that runs out of steps may have up to 50 meV left. The size correction (after Kumagai and Oba) uses a static permittivity of 5.0 to 5.2 by axis.", "Only its likeliest places were calculated, so a lower one may have been missed. Only the nearest neighbours are listed, so longer bonds may be left out.", "The remaining notes are on the crystal's structure and ground state.", "The measured crystal that matches it was made under high pressure, and may be only metastable at normal pressure.", "A real form can lie above another if it is made at high pressure or temperature. DFT can also misrank two forms, as r²SCAN puts rutile above anatase, and hcp Co above bcc.", "The gap in r²SCAN is typically 20 to 30% too narrow, by our tests."], "caution": "Some of these results are doubtful; see the notes after them.", "structure": {"cell": {"a": 7.148, "b": 12.396, "c": 7.134, "beta": 119.56}, "sites": [["Si", "8f", 0.1822, 0.1415, 0.0725], ["Si", "8f", 0.216, 0.4081, 0.4588], ["O", "4c", 0.25, 0.25, 0], ["O", "4e", 0, 0.3659, 0.25], ["O", "8f", 0.0759, 0.1261, 0.5606], ["O", "8f", 0.209, 0.4617, 0.977], ["O", "8f", 0.2343, 0.3536, 0.6721]], "relaxed_in": "r²SCAN", "starting_structure": "a measured one from the Crystallography Open Database"}, "values": {"host_band_gap_eV": 7.71, "stable_charges": [1, 0], "further_charges_may_be_stable": true, "transition_levels": [{"charges": "+1/0", "above_valence_band_eV": null, "below_conduction_band_eV": null}]}, "ground_state": {"method": "r²SCAN", "program": "our DFT code", "energy_above_hull_meV_per_atom": 14, "magnetic_order": "none"}, "notes_on_the_results": {"notes": ["VASP then ran HSE06 on two of the defect's structures and on the perfect cell, with the atoms held. Those are the states that were stable in r²SCAN or might become so, and the hybrid hasn't tested any other charge. The valence-band top is the perfect cell's highest level, moved by r²SCAN's step from its k-point to the true top, and the gap of 7.7 eV is HSE06's by our DFT code.", "As the Fermi level rises through the gap, the defect's charge goes from +1 to 0. (+1/0) isn't settled: at a charge of 0, the study in r²SCAN, with self-interaction taken out, traps its electron, and the hybrid binds it less than that study does, and by under 0.6 eV if at all, on a structure from that study. It isn't known whether the defect can turn negative.", "Counting from the valence-band top, the study from r²SCAN's energies, in the same gap, has (+1/0) at 6.33 eV. That study's energy at a charge of 0 isn't plain r²SCAN's, whose self-interaction tends to spread a carrier. The trapped electron's energy is taken from its orbital, as calculated in the same structure without that carrier.", "At a charge of +1, it has 4 O at 1.83 to 1.90 Å.", "With self-interaction taken out, the study in r²SCAN traps an electron 1.38 eV from the conduction-band bottom, at a charge of 0. Methods can differ by half an eV or more on such a carrier, even on one structure.", "These further numbers aren't settled. A state at a charge of 0 isn't counted, since a carrier is bound less than in r²SCAN with its self-interaction taken out. If it is counted, then by HSE06's own states, at +1 and 0, (+1/0) lies 0.36 eV below the conduction-band bottom.", "No starting structure put a second electron into the first one's distortion, so a state with two may lie lower than any here, which would deepen its level or add one.", "HSE06 often makes so wide a gap too narrow, by a few tenths of an eV or, in the widest, by over 2 eV, so levels may lie further from one edge or both than is given, and one just inside the true gap may be missed.", "The remaining notes are on the crystal's structure and ground state.", "The crystal lies 14 meV per atom above another structure of this formula, a measured one (COD 9005017) in space group P3_221."], "on_the_method": {"known_error": "This sort of defect wasn't checked systematically, but donors' levels deeper than 0.1 eV were 0.3 eV from measured ones on average, and anion vacancies' 0.5 eV."}}, "run_times": {"this_property": ["Our DFT code, r²SCAN single point (24 atoms, 40 k-points): 9 s on 4 vCPUs (Intel Xeon Platinum 8488C).", "Our DFT code, HSE06 single point with band energies (24 atoms, 3×3×3 k-mesh, bands at 1 k-point): 50 s on 16 vCPUs (Intel Xeon).", "Our DFT code, r²SCAN single point with band energies (24 atoms, 4×4×4 k-mesh, bands at 4 k-points): 15 s on 4 vCPUs (Intel Xeon 6975P-C).", "Our DFT code, r²SCAN DFPT Γ-point phonons, permittivity and Born charges with their ground state (24 atoms, 40 k-points, further k-points of its own for the field's response): 2.4 min on 4 vCPUs (Intel Xeon 6975P-C).", "pydefect, finite-size charge corrections, 15 runs: 2 to 4 s each on 4 vCPUs, summing to 37 s.", "Its runs, timed or not, include those on the perfect crystal, and the semilocal search for the defect's structures."]}}